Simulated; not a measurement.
{"formula": "SrNi2(PO4)2·2H2O", "space_group": "C2/m", "property": "electronic permittivity and Born charges", "method": {"name": "HSE06 perturbation theory, with the ions held, on the structure from r²SCAN+U (U = 2.4 eV on Ni), in its magnetic order", "program": "dft", "known_error": "In our tests of HSE06 on 15 magnetic insulators, beside four in which it gave no value or didn't finish, the electronic permittivity was typically 6% from the measured one, and no crystal's mean error was much over 10%, except in two compounds of Eu, whose values were 20 and 51% too high, but no tested crystal was molecular or hydrogen-bonded."}, "notes": ["The indices and the reflectance, at normal incidence, hold well below the gap and above the vibrations, and the polarisability is by Clausius and Mossotti's relation. A single permittivity is a mean over directions, and the single index and the reflectance follow from the mean electronic permittivity. The principal indices are listed lowest first, and the birefringence is their spread.", "Tensors have x along a and y in the plane of a and b, and a Born tensor is that of the atom at its site's listed position, with a row for each direction of the field. An element's sites are numbered in the structure's order.", "The remaining notes are on the crystal's structure and ground state.", "In our tests on oxides of divalent Mn or Ni, the gap in r²SCAN with a U was mostly too narrow, by up to 1.8 eV.", "r²SCAN+U can choose the wrong magnetic order, or give one to a crystal that really has none."], "caution": "Some of these results are doubtful; see the notes after them.", "structure": {"cell": {"a": 8.923, "b": 6.009, "c": 7.401, "beta": 114.22}, "sites": [["Sr", "2a", 0, 0, 0], ["Ni", "4f", 0.25, 0.25, 0.5], ["H", "4i", 0.0753, 0, 0.6351], ["H", "4i", 0.2544, 0, 0.7907], ["P", "4i", 0.4127, 0, 0.2227], ["O", "4i", 0.1852, 0, 0.6393], ["O", "4i", 0.2969, 0, 0.0036], ["O", "4i", 0.2978, 0, 0.3367], ["O", "8j", 0.0203, 0.2879, 0.2747]], "relaxed_in": "r²SCAN+U (U = 2.4 eV on Ni)", "starting_structure": "a measured one from the Crystallography Open Database"}, "values": {"electronic_permittivity": 2.93, "refractive_index": 1.71, "principal_refractive_indices": [1.692, 1.708, 1.737], "birefringence": 0.045, "reflectance_below_the_gap": 0.069, "electronic_polarisability_Å3_per_formula_unit": 16.9, "electronic_permittivity_tensor": [[2.93, 0, 0.03], [0, 2.86, 0], [0.03, 0, 3.01]], "born_charges_e": [{"site": "Sr", "mean": 2.59, "tensor": [[2.67, 0, -0.06], [0, 2.53, 0], [0.1, 0, 2.58]]}, {"site": "Ni", "mean": 2.11, "tensor": [[2.13, -0.35, 0.06], [-0.31, 2.11, -0.2], [-0.02, -0.07, 2.09]]}, {"site": "H1", "mean": 0.56, "tensor": [[0.6, 0, 0.06], [0, 0.68, 0], [-0.02, 0, 0.41]]}, {"site": "H2", "mean": 0.94, "tensor": [[0.37, 0, -0.08], [0, 0.34, 0], [0.02, 0, 2.11]]}, {"site": "P", "mean": 3.6, "tensor": [[3.78, 0, -0.03], [0, 3.45, 0], [0.04, 0, 3.57]]}, {"site": "O1", "mean": -1.28, "tensor": [[-1.0, 0, 0.14], [0, -1.13, 0], [0.09, 0, -1.72]]}, {"site": "O2", "mean": -1.85, "tensor": [[-1.49, 0, -0.2], [0, -1.12, 0], [-0.26, 0, -2.94]]}, {"site": "O3", "mean": -1.83, "tensor": [[-2.29, 0, 0.66], [0, -1.42, 0], [0.71, 0, -1.77]]}, {"site": "O4", "mean": -1.77, "tensor": [[-1.72, 0.57, -0.29], [0.56, -2.08, 0.17], [-0.31, 0.18, -1.52]]}]}, "ground_state": {"method": "r²SCAN+U", "program": "dft", "energy_above_hull_meV_per_atom": 0, "magnetic_order": "antiferromagnetic"}, "notes_on_the_results": {"notes": ["The structure's stability wasn't tested in HSE06. In r²SCAN+U a vibration at Γ is imaginary, at 317i cm⁻¹."]}, "run_times": {"this_property": ["HSE06 single point (38 atoms, 8 k-points, spin-polarised): 31 s on 16 vCPUs (AMD EPYC).", "HSE06 DFPT permittivity and Born charges with their ground state (38 atoms, 8 k-points, further k-points of its own for the field's response, spin-polarised): 3.9 min on 32 vCPUs (AMD EPYC).", "Together these used 2.2 vCPU-hours."]}}